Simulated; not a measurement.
{"reaction": "Mn(EtCp)2 + HF → Mn(EtCp)F + EtCpH", "what": "Exchange of EtCp in bis(ethylcyclopentadienyl)manganese with HF, in the gas", "ligands": {"EtCp": "ethylcyclopentadienyl"}, "about": "Each species is calculated as one uncharged molecule in vacuum, in its lowest form found, whatever its form in a real solid, liquid or vapour. Molecules are chosen to fill series, and some have never been made.", "series": ["Exchange of EtCp in M(EtCp)2 with HF, in the gas", "Exchange of X in MnX2 with HF, in the gas", "Exchange of EtCp in Mn(EtCp)2 with a co-reactant, in the gas"], "method": {"program": "The DFT code, in Gaussian basis sets, with all electrons and scalar relativity (X2C).", "structures": "Shapes, conformers and spins were searched with the learned potential OrbMol-v2. The lowest few of each spin were then relaxed in PBE0-D3(BJ), which also gave the harmonic vibrations. That used x2c-TZVPPall on C and H, and the energies' basis on other atoms.", "energies": "Single points on those structures, each with a search for lower electronic states, in x2c-TZVPPall (quadruple zeta from K on) with added diffuse functions, and with no counterpoise correction. Open shells are unrestricted, and so is a singlet where that lowers it. Each species has the spin that is lowest in ωB97M-V, which is the main method. ωB97M(2) is a double hybrid. Its second-order term can fail badly for a partly filled d shell, above all in the first row.", "thermal_terms": "An ideal gas at 1 bar, of rigid rotors with PBE0-D3(BJ)'s unscaled harmonic vibrations. The entropy of modes under about 100 cm⁻¹ is damped by Grimme's formula. Only one conformer counts, so entropies and free energies of floppy molecules are rough. All the methods share these terms, and the spin–orbit shift.", "charges_and_bond_orders": "Intrinsic charges and spin populations come from the DFT code's own form of intrinsic atomic orbitals, and bond orders are Wiberg–Mayer indices in similar orbitals.", "spin_orbit_coupling": "Only degenerate radicals' first-order lowering is counted, from their PBE0 orbitals, or for a free atom from the DFT code's built-in PBE atom."}, "check_against_measurements": "This reaction counts as unchecked, as the check had too few cases like it. On 30 measured exchange enthalpies (nearly all the mean, per ligand, of replacing all of a centre's halides, methyls or hydrides with HF or water), ωB97M-V is off by a mean of 5 kJ/mol (11%), and passes the marks that were set beforehand.", "check_of_the_search": "Of 139 random reactions that were searched again, with 2.5 times the effort and other random starts, 0 of 263 species and 2 of 32 saddles came out over 4 kJ/mol lower. The largest fall in a barrier was 41 kJ/mol (13%). The reaction enthalpies moved by a mean of 0.1 kJ/mol (0.04%). That leaves out 1 whose repeat hadn't ended.", "doubts": ["Some of these results are doubtful; see the notes after them."], "products_less_reactants": {"enthalpy_at_298_K_kJ_per_mol": {"ωB97M-V": -7.4, "PBE0-D3(BJ)": -39.8, "r²SCAN-D4": 5.5, "ωB97M(2)": 103.7}, "agreement": "The 4 values disagree on its sign. They span 144 kJ/mol, or 1928% of ωB97M-V's.", "its_parts_kJ_per_mol": {"ωB97M-V electronic energy": -4.2, "spin–orbit shift": 0.0, "PBE0-D3(BJ) zero-point energy": -3.1, "heating to 298 K": -0.1}, "PBE0-D3(BJ)_entropy_at_298_K_J_per_mol_K": 101, "ωB97M-V_Gibbs_energy_at_1_bar_kJ_per_mol": {"298 K": -38, "500 K": -57, "700 K": -75}, "D3(BJ)_dispersion's_part_of_PBE0's_value_kJ_per_mol": 18.8}, "barrier": {"path": "One step, in the reactant's spin, in which one molecule of the co-reactant binds to the centre, and passes a hydrogen to the leaving ligand's donor atom. No other mechanism was searched, and one may be faster. No saddle in the product's spin was searched, nor the crossing to it, so the real rate may be higher or lower by powers of ten. Any complex of the two reactants isn't calculated here. Where a Lewis acid meets a base such as NH3 or H2O, the barrier from their complex can be higher by 100 kJ/mol or more.", "search": "It's the lowest found in 40 tries with the learned potential OrbMol-v2, refined in PBE0-D3(BJ). Only the potential's own saddle, which lies close by, was followed downhill to both sides.", "check_against_measurements": "This kind of step is unchecked, as the check had no such case. A check on 9 measured activation energies (of β-hydride elimination from alkyls of B, Al and Ga, and of the decay of SiH4, Si2H6 and GeH4) missed its marks, as only 5 gave a saddle in PBE0. With ωB97M-V added for such saddles, 9 of the same cases give one, and ωB97M-V is off by a mean of 10 kJ/mol (6.3%), and most on Si2H6, whose saddle lies under its products. Its changes between like molecules are 83% off, and too few are clear for a verdict.", "notes": ["The saddle is a doublet, and leads to products of that spin or to their complex. Reaching the sextet product needs a change of spin, and a saddle in that spin may lie lower."], "from_the_separate_reactants_to_the_saddle_without_tunnelling": {"enthalpy_at_298_K_kJ_per_mol": {"ωB97M-V": 118.2, "PBE0-D3(BJ)": 113.4, "r²SCAN-D4": 95.2, "ωB97M(2)": 150.5}, "agreement": "The 4 values agree on its sign. They span 55 kJ/mol, or 47% of ωB97M-V's.", "its_parts_kJ_per_mol": {"ωB97M-V electronic energy": 128.5, "spin–orbit shift": 0.0, "PBE0-D3(BJ) zero-point energy": -6.9, "heating to 298 K": -3.4}, "PBE0-D3(BJ)_entropy_at_298_K_J_per_mol_K": -127, "ωB97M-V_Gibbs_energy_at_1_bar_kJ_per_mol": {"298 K": 156, "500 K": 183, "700 K": 211}, "D3(BJ)_dispersion's_part_of_PBE0's_value_kJ_per_mol": -3.2}, "saddle_in_PBE0-D3(BJ)": {"imaginary_wavenumber_cm⁻¹": 794, "breaking": [{"bond": "F–H", "length_Å": 1.127, "order": 0.4}, {"bond": "Mn–C", "length_Å": 2.888, "order": 0.04}], "forming": [{"bond": "C–H", "length_Å": 1.408, "order": 0.35}, {"bond": "Mn–F", "length_Å": 1.999, "order": 0.25}], "moving_hydrogen's_intrinsic_charge_e": 0.37, "centre's_intrinsic_charge_e": 0.96, "atoms_Å": "Mn 0.000 0.000 0.000; C -1.413 -1.566 1.973; C -1.688 -2.197 0.729; C -3.042 -2.620 0.264; C -3.140 -2.931 -1.219; C -0.496 -2.265 -0.005; C 0.586 -1.829 0.832; C 0.018 -1.314 2.001; H -2.044 -1.626 2.851; H -3.764 -1.841 0.527; H -3.342 -3.501 0.844; H -4.160 -3.210 -1.489; H -2.856 -2.066 -1.821; H -2.486 -3.760 -1.496; H -0.393 -2.713 -0.982; H 1.637 -1.986 0.644; H 0.564 -0.940 2.854; C 0.625 0.338 -1.955; C -0.044 1.510 -1.515; C -1.286 2.112 -2.091; C -2.299 1.094 -2.591; C 0.669 1.999 -0.396; C 1.767 1.153 -0.140; C 1.753 0.119 -1.113; H 0.331 -0.280 -2.790; H -1.748 2.744 -1.329; H -1.000 2.779 -2.912; H -2.626 0.448 -1.775; H -1.880 0.463 -3.377; H -3.177 1.593 -3.004; H 0.365 2.837 0.214; H 2.472 1.259 0.670; H 2.474 -0.678 -1.209; F -1.749 0.582 0.775; H -1.823 -0.334 1.427"}}, "rates": {"method": "Transition-state theory for this one path, with no tunnelling or recrossing, for a free precursor molecule in 100 Pa of the co-reactant. It's capped where the step or its reverse would outrun the collisions of hard spheres 5 Å across. Where the two bind by over about 90 kJ/mol, most of the precursor can be held as their complex, and reacts more slowly than this. No saddle in the product's spin was searched, nor the crossing to it, so the real rate may be higher or lower by powers of ten. It's the forward rate alone, in the high-pressure limit, so a small molecule at a reactor's pressure can be far slower, and a surface far faster. The rates aren't checked against measurements, and an error of 10 kJ/mol changes one 8-fold at 300 °C. The methods share their entropies, whose error can be tenfold too, and isn't in the spread.", "200 °C": {"log10_of_the_rate_per_s": {"ωB97M-V": -9.8, "PBE0-D3(BJ)": -9.3, "r²SCAN-D4": -7.3, "ωB97M(2)": -13.4}, "spread_across_methods_in_powers_of_ten": 6.1, "in_ωB97M-V": {"set_by": "the saddle", "ΔH_kJ_per_mol": 118, "log10_of_the_prefactor_of_exp(−ΔH/RT)_per_s": 3.2}}, "300 °C": {"log10_of_the_rate_per_s": {"ωB97M-V": -7.5, "PBE0-D3(BJ)": -7.1, "r²SCAN-D4": -5.5, "ωB97M(2)": -10.5}, "spread_across_methods_in_powers_of_ten": 5.0, "in_ωB97M-V": {"set_by": "the saddle", "ΔH_kJ_per_mol": 118, "log10_of_the_prefactor_of_exp(−ΔH/RT)_per_s": 3.2}}, "400 °C": {"log10_of_the_rate_per_s": {"ωB97M-V": -5.9, "PBE0-D3(BJ)": -5.6, "r²SCAN-D4": -4.1, "ωB97M(2)": -8.4}, "spread_across_methods_in_powers_of_ten": 4.3, "in_ωB97M-V": {"set_by": "the saddle", "ΔH_kJ_per_mol": 118, "log10_of_the_prefactor_of_exp(−ΔH/RT)_per_s": 3.3}}}, "species": [{"species": "Mn(EtCp)2", "name": "bis(ethylcyclopentadienyl)manganese", "formula": "C14H18Mn", "spin": "doublet", "⟨S²⟩_in_ωB97M-V": 0.759, "spins_tried": ["doublet", "quartet", "sextet"], "electronic_energies_of_other_low_spins_over_this_one_kJ_per_mol": {"sextet": {"ωB97M-V": 9.0, "PBE0-D3(BJ)": -19.6, "r²SCAN-D4": 35.3, "ωB97M(2)": 118.3}}, "starts_relaxed": {"by the learned potential": 106, "by DFT, until clearly higher": 7}, "in_PBE0-D3(BJ)": {"bonds_to_the_centre": [{"ligand": "EtCp", "count": 2, "binds": "by 5 of its 5 possible donor atoms", "distances_Å": {"Mn–C": [2.065, 2.086, 2.098, 2.141, 2.164]}, "sum_of_those_bonds'_orders": 1.44, "ligand's_intrinsic_charge_e": -0.42}], "angles_degrees": {"EtCp–Mn–EtCp": [180]}, "centre's_charge_e": {"intrinsic": 0.84, "Bader": 0.93}, "centre's_intrinsic_spin_population": 1.07, "dipole_moment_D": 0.92, "highest_filled_level_eV": -5.17, "orbital_gap_eV": 4.13, "zero_point_energy_kJ_per_mol": 741.3, "entropy_at_298_K_J_per_mol_K": 495, "strongest_harmonic_infrared_bands_[cm⁻¹,km/mol]": [[809, 41], [878, 26], [3033, 51], [3051, 43], [3126, 111]], "atoms_Å": "Mn 0.000 0.000 0.000; C -1.557 -0.311 1.435; C -1.653 -1.321 0.452; C -2.833 -1.621 -0.415; C -3.822 -0.477 -0.548; C -0.413 -2.010 0.435; C 0.442 -1.435 1.418; C -0.275 -0.372 2.035; H -2.320 0.419 1.660; H -3.349 -2.498 -0.006; H -2.479 -1.923 -1.405; H -4.630 -0.737 -1.234; H -4.275 -0.229 0.414; H -3.331 0.423 -0.923; H -0.171 -2.839 -0.213; H 1.441 -1.758 1.662; H 0.088 0.275 2.818; C 1.280 0.208 -1.705; C -0.003 0.686 -2.051; C -0.874 0.198 -3.164; C -0.533 -1.196 -3.660; C -0.323 1.728 -1.142; C 0.768 1.900 -0.244; C 1.763 0.947 -0.596; H 1.790 -0.617 -2.177; H -1.917 0.233 -2.840; H -0.798 0.906 -3.998; H -0.567 -1.921 -2.844; H 0.468 -1.232 -4.093; H -1.236 -1.517 -4.431; H -1.242 2.296 -1.144; H 0.836 2.633 0.545; H 2.716 0.807 -0.110"}}, {"species": "HF", "name": "hydrogen fluoride", "formula": "HF", "smiles": "F", "spin": "singlet"}, {"species": "Mn(EtCp)F", "name": "(ethylcyclopentadienyl)fluoromanganese", "formula": "C7H9FMn", "spin": "sextet", "⟨S²⟩_in_ωB97M-V": 8.756, "spins_tried": ["doublet", "quartet", "sextet"], "starts_relaxed": {"by the learned potential": 46, "by DFT, until clearly higher": 7}, "in_PBE0-D3(BJ)": {"bonds_to_the_centre": [{"ligand": "EtCp", "count": 1, "binds": "by 5 of its 5 possible donor atoms", "distances_Å": {"Mn–C": [2.312, 2.313, 2.339, 2.342, 2.374]}, "sum_of_those_bonds'_orders": 0.66, "ligand's_intrinsic_charge_e": -0.72}, {"ligand": "F", "count": 1, "distances_Å": {"Mn–F": 1.815}, "bond_order": 0.52, "relaxed_force_constant_N_per_m": 327, "ligand's_intrinsic_charge_e": -0.71}], "angles_degrees": {"EtCp–Mn–F": [173]}, "centre's_charge_e": {"intrinsic": 1.43, "Bader": 1.35}, "centre's_intrinsic_spin_population": 4.74, "dipole_moment_D": 2.8, "highest_filled_level_eV": -6.14, "orbital_gap_eV": 4.69, "zero_point_energy_kJ_per_mol": 370.7, "entropy_at_298_K_J_per_mol_K": 431, "strongest_harmonic_infrared_bands_[cm⁻¹,km/mol]": [[634, 143], [796, 102], [854, 33], [3041, 42], [3116, 34]], "atoms_Å": "Mn 0.000 0.000 0.000; C 0.238 -0.424 2.291; C -0.778 0.557 2.173; C -0.740 1.940 2.743; C -1.038 3.037 1.729; C -1.842 -0.030 1.441; C -1.489 -1.366 1.123; C -0.198 -1.611 1.648; H 1.178 -0.290 2.806; H -1.461 2.005 3.565; H 0.243 2.108 3.189; H -2.025 2.906 1.282; H -1.015 4.023 2.197; H -0.304 3.035 0.919; H -2.776 0.450 1.189; H -2.105 -2.076 0.592; H 0.348 -2.541 1.590; F 0.745 0.725 -1.488"}}, {"species": "EtCpH", "name": "1-ethylcyclopentadiene", "formula": "C7H10", "smiles": "CCC1=CC=CC1", "spin": "singlet"}], "notes_on_the_results": {"doubts": ["Without the double hybrid the functionals' values of the reaction energy still span 45 kJ/mol, and no CCSD(T) decides between them.", "The reaction energy by ωB97M(2) lies 98 kJ/mol outside the range of ωB97M-V, PBE0-D3(BJ) and r²SCAN-D4. Either side may be wrong, as where one determinant describes a species badly.", "The methods disagree on the spin of Mn(EtCp)2: the sextet is lower in PBE0-D3(BJ). Every value is for the doublet."]}, "run_times": ["search over shapes, conformers and spins, with the learned potential OrbMol-v2, 4 runs (2 to 33 atoms): 10 to 598 s each on 4 vCPUs (AMD EPYC).", "PBE0-D3(BJ) relaxations and vibrations, in the DFT code (33 atoms): 2,796 s on 16 vCPUs (AMD EPYC).", "single points in four functionals, with PBE0's charges and bond orders, in the DFT code, 3 runs (33 to 35 atoms): 215 to 841 s each on 16 vCPUs (AMD EPYC).", "PBE0-D3(BJ) relaxations and vibrations, in the DFT code (2 atoms): 4 s on 4 vCPUs (AMD EPYC).", "single points in four functionals, with PBE0's charges and bond orders, in the DFT code (2 atoms): 9 s on 4 vCPUs (AMD EPYC).", "PBE0-D3(BJ) relaxations and vibrations, in the DFT code, 2 runs (17 to 18 atoms): 26 to 1,225 s each on 8 vCPUs (AMD EPYC).", "single points in four functionals, with PBE0's charges and bond orders, in the DFT code, 2 runs (17 to 18 atoms): 40 to 144 s each on 8 vCPUs (AMD EPYC).", "search for the saddle point, with the learned potential OrbMol-v2 (35 atoms): 1,128 s on 4 vCPUs (AMD EPYC).", "PBE0-D3(BJ) saddle search and vibrations, in the DFT code (35 atoms): 1,319 s on 16 vCPUs (AMD EPYC)."]}